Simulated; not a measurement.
{"formula": "Zn2Fe(PO4)2", "space_group": "P-1", "property": "phonon spectrum", "method": {"name": "harmonic phonons by finite displacements in r²SCAN+U", "program": "The DFT code for the forces and phonopy 4.13 for the interpolation, with our own scripts for the force constants and sums", "known_error": "In our tests of r²SCAN on magnetic insulators, mostly with a U, the highest optical frequency at Γ, without any longitudinal shift, was typically 1% from the measured one and at worst 35% (17 crystals), and the entropy, which lacks the spins' part, up to 22% too low (4)."}, "notes": ["The force constants are from frozen waves at 8 distinct wavevectors, on a superlattice that is at least 10 Å across.", "The LO–TO splitting is from Born charges and ε∞ found by perturbation theory with PBEsol+U, on the crystal as relaxed in PBEsol+U, with a U of 3.5 eV on Fe, so the longitudinal modes and the highest frequency are less sure than the rest.", "The optical frequencies at Γ are without the shift of the longitudinal modes.", "The sums over the modes are given whether or not the crystal survives to each temperature, and leave out anharmonicity, thermal expansion and the spins' part.", "An instability between the calculated wavevectors could be missed, as could a weak one to a uniform strain.", "The Debye temperature is that of a Debye spectrum with the same mean frequency, and can lie far from the usual one, which rests on the sound waves.", "Wavevectors q are in the reciprocal axes of the conventional cell.", "The remaining notes are on the crystal's structure and ground state.", "The crystal's structure is within 0.1 Å of space group P-3.", "In our tests on oxides, the gap in r²SCAN with a U missed measured ones by 0.5 eV on average, and was about as often too wide as too narrow.", "r²SCAN+U can choose the wrong magnetic order, or give one to a crystal that really has none.", "With a U, an order of the d orbitals can distort a crystal far more than it really does."], "caution": "Some of these results are doubtful; see the notes after them.", "structure": {"cell": {"a": 5.003, "b": 5.038, "c": 7.174, "alpha": 89.74, "beta": 89.59, "gamma": 60.46}, "sites": [["Zn", "2i", 0.3335, 0.3309, 0.7214], ["Fe", "1a", 0, 0, 0], ["P", "2i", 0.333, 0.3332, 0.2501], ["O", "2i", 0.0462, 0.3256, 0.1752], ["O", "2i", 0.327, 0.6257, 0.1753], ["O", "2i", 0.3335, 0.33, 0.459], ["O", "2i", 0.3732, 0.9501, 0.8259]], "relaxed_in": "r²SCAN+U (U = 2.5 eV on Fe)", "starting_structure": "a calculated one, made by putting other elements into a structure from the Materials Project or the Crystallography Open Database and relaxing it with the learned potential PET-OMat"}, "values": {"has_imaginary_modes": false, "highest_frequency_cm-1": 1291, "optical_frequencies_at_gamma_cm-1": [82, 93, 96, 97, 142, 174, 181, 187, 191, 222, 237, 253, 256, 265, 277, 288, 388, 413, 439, 445, 445, 452, 579, 589, 590, 592, 596, 620, 935, 944, 958, 966, 971, 973, 1204, 1211], "highest_longitudinal_frequency_at_gamma_cm-1": 1285, "frequencies_at_zone_boundary_cm-1": {"q = (0, 1/2, 0)": [37, 101, 103, 110, 111, 124, 126, 161, 161, 179, 180, 200, 234, 235, 258, 259, 275, 281, 295, 369, 373, 432, 446, 460, 461, 588, 590, 596, 598, 608, 611, 939, 948, 951, 987, 1019, 1051, 1194, 1196], "q = (0, 0, 1/2)": [46, 47, 49, 82, 108, 110, 128, 128, 158, 164, 192, 195, 205, 262, 267, 268, 271, 283, 291, 397, 418, 441, 442, 447, 448, 577, 588, 593, 595, 614, 629, 935, 956, 957, 966, 971, 973, 1212, 1291], "q = (1/2, 1/2, 0)": [48, 98, 103, 111, 113, 122, 125, 158, 165, 176, 177, 208, 228, 236, 259, 265, 274, 281, 300, 339, 369, 440, 443, 458, 465, 589, 591, 599, 602, 603, 613, 940, 946, 975, 985, 1024, 1052, 1188, 1197], "q = (1/2, 0, 0)": [57, 102, 104, 112, 113, 121, 126, 159, 162, 181, 183, 204, 231, 235, 259, 259, 278, 285, 296, 343, 368, 438, 448, 459, 461, 585, 588, 596, 603, 605, 618, 938, 947, 976, 984, 1024, 1051, 1190, 1197], "q = (1/2, 1/2, 1/2)": [74, 100, 100, 105, 112, 130, 140, 141, 158, 177, 180, 195, 228, 240, 250, 273, 285, 286, 293, 341, 369, 446, 451, 457, 459, 589, 590, 596, 601, 607, 609, 942, 943, 976, 985, 1015, 1039, 1203, 1204], "q = (0, 1/2, 1/2)": [74, 98, 100, 103, 113, 132, 144, 145, 161, 166, 174, 193, 234, 244, 253, 263, 283, 284, 288, 365, 375, 439, 451, 457, 459, 585, 590, 597, 598, 606, 608, 943, 948, 948, 987, 1009, 1041, 1200, 1206], "q = (1/2, 0, 1/2)": [76, 99, 103, 105, 121, 129, 142, 142, 159, 171, 174, 201, 229, 242, 250, 268, 287, 288, 292, 341, 371, 446, 448, 456, 461, 581, 588, 596, 599, 609, 612, 944, 944, 978, 985, 1014, 1041, 1200, 1205]}, "dispersion_cm-1": {"(ζ, 0, 0)": {"ζ = 0": [0, 0, 0, 82, 93, 96, 109, 142, 174, 181, 189, 196, 222, 237, 255, 265, 277, 288, 309, 388, 413, 440, 445, 447, 452, 579, 589, 590, 593, 620, 622, 935, 945, 958, 971, 972, 1069, 1204, 1211], "ζ = 1/4*": [43, 58, 88, 98, 110, 119, 136, 146, 168, 172, 187, 191, 219, 231, 260, 271, 278, 286, 300, 365, 388, 439, 445, 455, 457, 578, 586, 592, 603, 611, 624, 933, 953, 970, 974, 992, 1064, 1197, 1204], "ζ = 1/2": [57, 102, 104, 112, 113, 121, 126, 159, 162, 181, 183, 204, 231, 235, 259, 259, 278, 285, 296, 343, 368, 438, 448, 459, 461, 585, 588, 596, 603, 605, 618, 938, 947, 976, 984, 1024, 1051, 1190, 1197]}, "(0, ζ, 0)": {"ζ = 0": [0, 0, 0, 82, 95, 96, 110, 142, 174, 181, 188, 196, 223, 237, 253, 265, 277, 288, 308, 388, 413, 442, 445, 445, 452, 579, 589, 591, 594, 620, 622, 935, 945, 958, 970, 971, 1069, 1204, 1211], "ζ = 1/4*": [37, 51, 90, 94, 111, 120, 135, 149, 167, 172, 187, 193, 217, 233, 257, 273, 277, 282, 297, 376, 393, 436, 446, 455, 456, 575, 591, 593, 597, 615, 621, 934, 951, 953, 979, 992, 1063, 1199, 1204], "ζ = 1/2": [37, 101, 103, 110, 111, 124, 126, 161, 161, 179, 180, 200, 234, 235, 258, 259, 275, 281, 295, 369, 373, 432, 446, 460, 461, 588, 590, 596, 598, 608, 611, 939, 948, 951, 987, 1019, 1051, 1194, 1196]}, "(0, 0, ζ)": {"ζ = 0": [0, 0, 0, 82, 93, 96, 97, 142, 174, 181, 188, 191, 228, 253, 256, 265, 277, 277, 288, 408, 413, 439, 445, 445, 452, 579, 589, 592, 594, 620, 620, 935, 954, 958, 966, 971, 973, 1211, 1285], "ζ = 1/4*": [24, 31, 70, 71, 88, 102, 104, 146, 166, 172, 191, 194, 217, 258, 261, 266, 275, 279, 290, 402, 417, 440, 443, 446, 450, 578, 588, 592, 594, 615, 626, 935, 955, 958, 966, 971, 973, 1212, 1288], "ζ = 1/2": [46, 47, 49, 82, 108, 110, 128, 128, 158, 164, 192, 195, 205, 262, 267, 268, 271, 283, 291, 397, 418, 441, 442, 447, 448, 577, 588, 593, 595, 614, 629, 935, 956, 957, 966, 971, 973, 1212, 1291]}}, "density_of_states": {"bin_width_cm-1": 100, "percent_of_modes": [7, 23, 18, 6, 11, 9, 6, 0, 0, 11, 4, 2, 3]}, "mean_frequency_cm-1": 457, "mean_frequency_by_element_cm-1": {"Zn": 189, "Fe": 189, "P": 646, "O": 511}, "debye_temperature_of_the_mean_frequency_K": 877, "widest_gap_cm-1": 302, "branch_groups": [{"branches": 19, "range_cm-1": [0, 314], "kinetic_energy_percent": {"O": 47, "Zn": 29, "Fe": 15}}, {"branches": 2, "range_cm-1": [339, 418], "kinetic_energy_percent": {"O": 70, "P": 14, "Zn": 14}}, {"branches": 4, "range_cm-1": [432, 471], "kinetic_energy_percent": {"O": 82, "P": 14}}, {"branches": 6, "range_cm-1": [572, 629], "kinetic_energy_percent": {"O": 80, "P": 18}}, {"branches": 6, "range_cm-1": [931, 1074], "kinetic_energy_percent": {"O": 69, "P": 31}}, {"branches": 2, "range_cm-1": [1188, 1291], "kinetic_energy_percent": {"O": 68, "P": 32}}], "zero_point_energy_meV_per_atom": 85.1, "vibrational_free_energy_meV_per_atom": {"50 K": 85, "100 K": 83, "200 K": 74, "298 K": 58, "600 K": -22, "1000 K": -181}, "vibrational_entropy_J_per_K_mol_atoms": {"50 K": 1.4, "100 K": 5.0, "200 K": 12.3, "298 K": 18.4, "600 K": 32.1, "1000 K": 43.8}, "isochoric_heat_capacity_J_per_K_mol_atoms": {"50 K": 3.1, "100 K": 7.6, "200 K": 13.5, "298 K": 17.0, "600 K": 21.8, "1000 K": 23.7}, "isochoric_specific_heat_at_298_K_J_per_g_K": 0.586, "mean_on_site_force_constant_N_per_m": {"Zn": 189, "Fe": 136, "P": 1013, "O": 349}, "rms_displacement_along_one_axis_at_298_K_Å": null, "rms_displacement_along_one_axis_at_0_K_Å": null, "rms_displacement_by_axis_at_298_K_Å": null}, "ground_state": {"method": "r²SCAN+U", "program": "dft", "energy_above_hull_meV_per_atom": 5, "magnetic_order": "ferromagnetic", "kind_of_order_is_decided_in_this_method": false}, "notes_on_the_results": {"notes": ["No mode is imaginary at the wavevectors that were calculated. Between them the interpolation dips to 13i cm⁻¹ in a few modes, which is probably its own error.", "The zone's boundary is listed only where a wave doubles the cell. The softest mode there has 76% of its kinetic energy on O, 13% on P and 11% on Zn. O moves furthest.", "The displacements are unsettled and may be far off, and the sums at 50 to 200 K are less sure than the rest, since they rest on the longest waves, which the interpolation makes too soft.", "The forces are those of its calculated ferromagnetic order at 0 K.", "Its d or f orbitals are ordered, and how its modes split depends on which of their states the search found.", "The dispersion's lines are in the reciprocal axes of the conventional cell, and run from Γ up to the wave that doubles the primitive cell. A point with * is interpolated, which is least sure for the lowest branches, and can make a real mode imaginary. At ζ = 0 the longitudinal modes have their shift for that direction. Here the interpolation may well make the lowest modes too soft.", "The remaining notes are on the crystal's structure and ground state.", "The crystal's relaxation began in space group P-3 with 13 atoms in the primitive cell, and didn't keep that symmetry.", "The magnetic order is undecided, since the lowest states are too close to rank with confidence.", "The gap depends on the order: in r²SCAN+U and on the same k-points, another state, with opposed spins and no net moment, has a gap that is 0.10 eV wider."]}, "run_times": {"this_property": ["r²SCAN+U single point, 190 runs (spin-polarised): from 12 s (13 atoms, 144 k-points) to 2.0 min (26 atoms, 72 k-points) on 16 vCPUs, summing to 2.7 h.", "PBEsol+U single point, 4 runs (13 atoms, spin-polarised): from 11 s (48 k-points, light settings) to 23 s (75 k-points) on 4 vCPUs (AMD EPYC), summing to 61 s.", "PBEsol+U search for the lowest filling of the orbitals, 2 runs (13 atoms, 18 k-points, spin-polarised, light settings): 9 to 13 s each on 4 vCPUs (AMD EPYC).", "PBEsol+U relaxation, 2 runs (13 atoms, spin-polarised): 25 s (75 k-points, 8 steps) and 27 s (288 k-points, 2 steps) on 16 vCPUs (AMD EPYC).", "PBEsol+U single point with band energies, 2 runs (13 atoms, 288 k-points, spin-polarised): 18 s (bands at 14 k-points) and 22 s (bands at 195 k-points) on 16 vCPUs (AMD EPYC).", "PBEsol+U DFPT permittivity and Born charges with their ground state (13 atoms, 108 k-points, further k-points of its own for the field's response, spin-polarised): 1.9 min on 16 vCPUs (AMD EPYC).", "phonopy, phonon spectrum and thermal properties from given force constants (13 atoms): 9 s on 4 vCPUs (AMD EPYC).", "phonopy, phonon density of states from given force constants (13 atoms): 4 s on 4 vCPUs (AMD EPYC).", "phonopy, phonon dispersion from given force constants (13 atoms): 2 s on 4 vCPUs (AMD EPYC).", "Together these used 44 vCPU-hours."]}}